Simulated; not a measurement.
{"formula": "DyRh2Si2", "space_group": "I4/mmm", "property": "electron–phonon coupling and superconductivity", "method": {"name": "Harmonic phonons and their coupling to the electrons by linear response in r²SCAN, without spin–orbit coupling, and then the isotropic Eliashberg equations, with an assumed μ* of 0.13, the conventional value (arXiv:cond-mat/9604124), which we take at the phonons' root mean square energy", "program": "our DFT code", "known_error": "In our tests on 39 superconductors it gave 0.3 to 5.5 times the measured transition temperature, and typically 1.3 times, on 20 its λ was typically 1.5 times the value inferred from experiment, and a few metals that hardly superconduct, or don't, got transitions of up to 12 K, but no crystal in those tests has 4f moments."}, "notes": ["The mesh of phonons stands for a supercell 11 Å wide. The electrons' smearing of 0.4 eV, with which the phonons were calculated, can hide a weak charge-density wave. For the sums over the Fermi surface, the phonons and their coupling were interpolated onto a much denser mesh.", "The 4f moments of Dy, which would break the pairs and could remove any transition, are left out.", "A transition temperature of zero means that none was found down to 0.1 K.", "The remaining notes are on the crystal's structure and ground state.", "Dy is calculated as trivalent, with its 4f electrons held in the core, so their moment and levels are left out. Its PAW file is pslibrary's, regenerated with an added f projector that was set by agreement with VASP."], "structure": {"cell": {"a": 4.034, "c": 9.937}, "sites": [["Dy", "2a", 0, 0, 0], ["Rh", "4d", 0, 0.5, 0.25], ["Si", "4e", 0, 0, 0.3778]], "relaxed_in": "r²SCAN", "starting_structure": "a calculated one from the Materials Project"}, "values": {"electron_phonon_coupling_lambda": 0.34, "lambda_by_the_element_that_moves": {"Dy": 0.08, "Rh": 0.13, "Si": 0.12}, "three_lowest_branches_share_of_lambda_percent": 26, "most_strongly_coupled_share_of_the_zone_that_gives_half_of_lambda_percent": 35, "superconducting_temperature_without_4f_moments_K": 0.0, "superconducting_temperature_at_other_mu_star_without_4f_moments_K": {"0.10": 0.28, "0.16": 0}, "superconducting_temperature_anisotropic_without_4f_moments_K": 0.0, "sommerfeld_coefficient_with_phonon_enhancement_mJ_per_K2_per_mol_of_formula_units": 6.9, "states_of_both_spins_at_fermi_level_per_eV_per_atom": 0.44, "plasma_energy_eV": 4.4, "root_mean_square_fermi_speed_1e6_m_per_s": 0.52, "coupling_weighted_logarithmic_mean_phonon_energy_meV": 22, "coupling_weighted_root_mean_square_phonon_energy_meV": 30, "lambda_times_mean_square_phonon_energy_meV2": 310, "phonon_energy_below_which_half_of_lambda_lies_meV": 20, "highest_phonon_energy_meV": 56}, "ground_state": {"method": "r²SCAN", "program": "our DFT code", "energy_above_hull_meV_per_atom": 0, "magnetic_order_without_4f_moments": "none"}, "notes_on_the_results": {"notes": ["With an eighth of the points on the mesh for the Fermi surface, λ comes out within 1%. The full mesh's density of states is within 3% of the converged one. The phonons' own mesh wasn't refined. At q = (0.5, 0, 0.5) in the reciprocal axes of the cell that is given, where a distortion would double the primitive cell, the phonons are merely interpolated, so an instability there could be missed."]}, "run_times": {"this_property": ["Our DFT code, r²SCAN single point, 2 runs (5 atoms): 5 s (128 k-points) and 9 s (1,125 k-points) on 4 vCPUs (Intel Xeon).", "Our DFT code, r²SCAN relaxation (5 atoms, 512 k-points, 4 steps): 11 s on 4 vCPUs (Intel Xeon).", "Our DFT code, r²SCAN DFPT electron–phonon coupling with its ground state, Boltzmann resistivity and Eliashberg equations (5 atoms, 432 k-points, 16-point q-mesh, 8,192-point fine k- and q-mesh): 60 min on 16 vCPUs (Intel Xeon).", "Together these used 16 vCPU-hours."]}}